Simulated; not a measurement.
{"formula": "Zr5VSb2", "space_group": "I4/mcm", "property": "orbital make-up of the electronic states", "method": {"name": "r²SCAN, with Löwdin's projections of the states", "program": "our DFT code", "known_error": "In our tests on 61 crystals, our DFT code and VASP agreed within 0.05 eV on a centre and 1 point on a share nine times in ten, but another choice of orbitals often changes a share by 10 to 60% of itself, and typically moves a centre by 0.1 eV, or by 0.3 for an early metal's d and 0.7 for a metal's p."}, "notes": ["Our DFT code projects the states on free atoms' orbitals, made orthogonal by Löwdin's method, and our own script averages over energy, so counts and shares are approximate.", "A shell's centre is the mean energy of the middle 80% of its filled states, over all its element's atoms, and its marks are the means around their 10% and 90% points. Its count includes its share of the bonds, so a formally empty shell has one too.", "Energies are from the Fermi level, and states are counted down to −17 eV. A shell may have gaps between its marks, so its centre is a mean and needn't be a level. Weight in a distant band can pull a mark far out, and the centre too.", "Densities of states are of both spins, and are converged to about 5%, except beside narrow peaks and in dips. Those at the Fermi level are averaged over about 0.1 eV, so beside a steep edge they take in its tail.", "The rest of the states lies in shells that aren't named, such as most elements' outer s, or in no orbital, as between the atoms. Most metals' empty p shells aren't projected on, so their neighbours' counts and shares take in part of that weight.", "These states are calculated without spin–orbit coupling, which would split Sb 5p."], "caution": "The crystal's structure or ground state is in some doubt; see the notes after the results.", "structure": {"cell": {"a": 11.167, "c": 5.581}, "sites": [["Zr", "4b", 0, 0.5, 0.25], ["Zr", "16k", 0.0752, 0.2071, 0], ["V", "4a", 0, 0, 0.25], ["Sb", "8h", 0.1621, 0.6621, 0]], "relaxed_in": "r²SCAN", "starting_structure": "a calculated one, made by putting other elements into a structure from the Materials Project or the Crystallography Open Database and relaxing it with the learned potential PET-OMat"}, "values": {"filled_shells": {"Zr 4d": {"electrons_per_atom": 3.2, "centre_eV": -1.6, "lower_mark_eV": -4.4, "upper_mark_eV": -0.3}, "V 3d": {"electrons_per_atom": 3.8, "centre_eV": -1.28, "lower_mark_eV": -2.2, "upper_mark_eV": -0.5}, "Sb 5s": {"electrons_per_atom": 1.5, "centre_eV": -10.17, "lower_mark_eV": -10.7, "upper_mark_eV": -8.3}, "Sb 5p": {"electrons_per_atom": 3.7, "centre_eV": -3.57, "lower_mark_eV": -4.9, "upper_mark_eV": -1.8}}, "states_at_the_fermi_level_per_eV_per_atom": 0.86, "mean_states_per_eV_per_atom_in_ranges_from_the_fermi_level": {"−1.5 to 0 eV": 1.1, "−0.3 to 0 eV": 0.95, "0 to 0.3 eV": 0.67, "0 to 1.5 eV": 0.81}, "shares_at_the_fermi_level_percent": {"Zr 4d": 74, "V 3d": 11, "Sb 5p": 4, "the rest": 11}, "states_at_the_fermi_level_per_eV_per_atom_of_its_element": {"Zr 4d": 1.02, "V 3d": 0.74, "Sb 5s": 0.013, "Sb 5p": 0.13}}, "ground_state": {"method": "r²SCAN", "program": "our DFT code", "energy_above_hull_meV_per_atom": 6, "magnetic_order": "antiferromagnetic"}, "notes_on_the_results": {"notes": ["Within 1.5 eV of the Fermi level the density of states, per eV and atom and averaged over about 0.1 eV, is highest (1.61) at −0.85 eV. It stays above half of that from −1.43 to −0.48 eV. Within 1.5 eV of the Fermi level it is lowest (0.61) at +0.60 eV.", "The remaining notes are on the crystal's structure and ground state.", "DFT often gives a metal weak moments that the real one lacks, so this one's may not be real."]}, "run_times": {"this_property": ["Our DFT code, r²SCAN single point with density of states (16 atoms, 7×7×7 k-mesh, 13×13×13 k-mesh for the density of states, spin-polarised): 4.6 min on 16 vCPUs (AMD EPYC)."]}}